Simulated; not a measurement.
{"material": "amorphous SiO₂/largely crystalline HfO₂ with an oxide layer of 75% Ti and 25% Pr", "family": "dipole layers between amorphous silica and largely crystalline hafnia", "design": {"dopant": "Ti", "codopant": "Pr", "share": 25}, "added_cations_1e14_per_cm2": {"Pr": 1.81, "Ti": 5.44}, "method": "Learned potentials made this structure. NEP89 quenched the two films, and PET-MAD relaxed them, and then, with every mass set to 25 u, melted the middle of the stack at 5000 K, held it at 3200 K for 4.5 ps, cooled it to 1400 K in 9 ps and then to 100 K, and relaxed it. r²SCAN in our DFT code at 500 eV (PAW, Γ point, dipole correction) then relaxed it for up to 12 steps, towards 0.12 eV/Å. Atoms tagged 0 stayed where the potentials put them, and those tagged 2 moved as one body. The undoped stacks' and crystalline oxides' values were calculated beforehand in our DFT code, with the same PAW files. A threshold shift is the vacuum step of a blank, which is the same stack with a layer of HfO₂, less this stack's. The learned potential is poor for open 4f shells, so it melted La in place of Pr, and only the DFT relaxation tells the two apart. There Pr is trivalent, with its 4f electrons held in the core, so their levels are left out of the gap.", "check_against_measurements": "This method missed its check: for six elements, differences between mean shifts were 0.32 V off, where 0.25 was allowed and predicting no change gives 0.44. That supports a large change's direction, and not its size. The other quantities are unchecked. No measured shift was compared for Pr. Measured with Ti alone, in other stacks: about +0.25 V for 1 nm of its oxide (Maeng et al., Applied Physics Letters 96, 082905, 2010).", "limits": "There is no silicon channel, gate metal or fixed charge, and the layer was put at the interface by hand. The potentials have no explicit long-range electrostatics. PET-MAD's energies favour large dipoles more than r²SCAN's do, so it probably exaggerates differences between layers. The slab's free faces can set its gap. The melt's height is fixed by an assumed volume for each oxide, which the added thickness mostly repeats.", "note": "This is one small glass. Its step scatters from glass to glass by 0.6 to 1.2 V, depending on the layer, so only the mean of many is a prediction. A state's shares are as our DFT code divides it among the atoms, and another division would give other shares.", "caution": "Some of these results are doubtful; see the notes after them.", "zero_of_the_shifts": "The blank only adds HfO₂ to HfO₂, which should shift nothing, yet its vacuum step lies 0.26 ± 0.05 V from that of the stack with no layer, for an unknown cause. So the zero of these shifts is unsure by about that much, and those from the blank were mostly more negative than the measured ones. This layer's mean shift is negative from the blank and positive from the stack with no layer, so the calculation doesn't show which way it moves a threshold.", "threshold_shift_of_all_cells_V": {"mean": -0.144, "standard_error": 0.068, "cells": 127, "mean_from_the_stack_with_no_layer": 0.122}, "r2SCAN": {"vacuum_step_hafnia_less_silica_eV": -1.214, "slab_gap_eV": 2.909, "highest_filled_state_shares": {"Si": 0.0, "O": 0.94, "Hf": 0.04, "Ti": 0.01, "Pr": 0.0}, "lowest_empty_state_shares": {"Si": 0.01, "O": 0.18, "Hf": 0.02, "Ti": 0.79, "Pr": 0.0}, "threshold_shift_V": -0.652, "largest_force_left_eV_per_angstrom": 0.103, "dopants": {"Pr": {"effective_coordination_number": 6.38, "oxygen_bond_angstrom": 2.447, "share_of_its_oxygens_on_Si": 0.33, "share_of_its_oxygens_on_Hf": 0.6}, "Ti": {"effective_coordination_number": 4.5, "oxygen_bond_angstrom": 1.907, "share_of_its_oxygens_on_Si": 0.48, "share_of_its_oxygens_on_Hf": 0.48}}, "Si_O_Si_bridges": 41, "oxygens_on_one_Si": 14, "O_O_bonds": 0}, "structure_from_the_learned_potentials": {"cell_angstrom": [10.5, 10.5, 29.0], "elements": "Si O O O O Si O Si O O O O O O O O Si O O O O Si Si O Si Si Si Si O O O O O O O O O Si O O O Si Si O O O Si O Si Si Si Si O O Si O O O O O O O Si Si O O Si Si O Si O O O O O O O Hf O O O O O O Hf Hf Hf Hf Hf Hf Hf O O Hf Hf Hf Hf Hf Hf Hf Hf Hf Hf O O O O O Hf O O O Hf O O Hf O O O O O O O O O O O O O Hf O O Hf O O O O O Hf O O O O O Ti O Pr Pr O Ti O Ti Ti Ti O O O Ti O O O O O O O O O", "tags": "00000110011001011111111110001000100000011011111001110100100101001111111022111212111212111222212111111221221221112122111222122212221122221112211211111111111111111111111", "positions_angstrom": [[9.438, 1.567, 7.389], [3.667, 6.087, 7.548], [10.252, 8.343, 5.768], [7.912, 2.169, 7.542], [0.241, 3.894, 8.67], [0.632, 9.758, 10.903], [3.519, 4.147, 14.789], [0.986, 3.529, 7.297], [6.335, 0.138, 7.303], [9.084, 3.325, 10.249], [5.973, 7.919, 12.044], [3.45, 8.221, 9.072], [4.907, 9.695, 5.411], [0.736, 2.513, 11.272], [9.073, 8.654, 8.268], [1.765, 5.891, 13.093], [2.146, 6.693, 14.459], [5.944, 1.796, 9.243], [0.038, 5.362, 11.11], [4.891, 0.92, 11.593], [1.053, 7.93, 14.536], [6.413, 6.881, 10.872], [6.196, 4.068, 12.29], [9.215, 7.207, 16.153], [9.879, 4.748, 9.751], [6.342, 1.71, 7.658], [2.511, 9.424, 8.481], [1.383, 8.343, 5.972], [1.476, 9.626, 12.286], [2.467, 2.821, 7.419], [5.47, 8.047, 7.352], [5.261, 2.635, 6.842], [4.758, 1.92, 14.05], [9.355, 0.16, 6.608], [1.267, 4.969, 6.622], [10.402, 2.577, 6.533], [9.43, 6.233, 9.008], [3.481, 10.419, 5.823], [10.253, 1.352, 8.783], [1.734, 10.109, 9.718], [5.454, 6.654, 9.572], [2.72, 5.62, 6.302], [3.816, 3.162, 13.563], [7.251, 0.11, 10.933], [6.748, 2.724, 11.58], [6.679, 5.392, 11.476], [0.843, 2.561, 12.895], [7.583, 8.795, 6.023], [6.082, 9.27, 6.488], [6.246, 1.382, 10.779], [5.055, 0.584, 13.178], [9.208, 7.737, 9.575], [2.229, 6.995, 5.538], [9.987, 0.43, 11.004], [9.071, 9.065, 6.679], [2.196, 9.582, 5.253], [0.14, 1.522, 13.871], [1.453, 8.596, 7.578], [3.56, 4.339, 5.635], [7.818, 7.674, 10.454], [3.37, 10.364, 7.464], [10.4, 8.35, 10.481], [4.518, 7.212, 8.361], [3.714, 2.834, 6.322], [5.556, 3.624, 16.35], [0.139, 3.972, 13.385], [6.576, 4.533, 15.408], [0.235, 5.461, 12.706], [2.435, 2.54, 13.087], [10.06, 1.93, 10.307], [4.567, 3.982, 12.37], [3.457, 1.497, 5.392], [0.201, 9.884, 21.72], [3.705, 2.11, 21.929], [3.604, 8.785, 18.236], [8.906, 0.788, 19.688], [7.376, 8.954, 17.976], [7.204, 0.638, 23.309], [5.401, 6.067, 19.818], [7.2, 9.884, 21.722], [3.633, 3.78, 17.914], [7.179, 6.436, 18.113], [1.919, 3.467, 19.865], [5.452, 7.045, 23.74], [7.236, 5.023, 19.656], [3.703, 0.636, 23.308], [8.847, 2.272, 18.287], [7.179, 10.181, 19.593], [1.946, 7.537, 18.433], [1.952, 8.475, 22.205], [8.953, 3.228, 22.225], [8.951, 4.602, 23.694], [1.954, 1.788, 23.744], [9.006, 7.488, 18.271], [5.453, 8.475, 22.205], [0.313, 0.945, 15.78], [0.195, 10.128, 19.598], [5.412, 2.368, 18.359], [5.496, 7.618, 18.295], [3.711, 4.95, 19.636], [3.657, 10.256, 19.612], [7.202, 5.894, 23.319], [3.702, 5.895, 23.319], [5.554, 8.76, 19.988], [8.952, 7.044, 23.74], [5.451, 9.849, 23.672], [5.553, 5.896, 15.473], [1.95, 4.602, 23.694], [5.453, 3.227, 22.226], [3.623, 1.267, 18.094], [1.937, 10.328, 15.216], [1.915, 0.772, 19.822], [0.202, 5.894, 23.318], [3.846, 6.283, 17.814], [3.7, 4.635, 21.74], [0.203, 0.638, 23.308], [6.961, 1.058, 17.897], [8.956, 8.754, 20.028], [7.208, 3.516, 18.363], [0.201, 4.636, 21.738], [5.452, 4.603, 23.693], [7.203, 4.637, 21.739], [1.886, 8.727, 20.096], [0.203, 2.113, 21.929], [8.955, 9.847, 23.673], [1.951, 7.044, 23.738], [5.43, 0.817, 19.812], [3.702, 7.358, 21.923], [0.201, 7.358, 21.921], [8.953, 8.474, 22.205], [9.012, 3.523, 20.136], [8.971, 1.753, 16.297], [1.954, 3.227, 22.225], [8.953, 1.787, 23.747], [7.202, 7.358, 21.922], [7.204, 2.112, 21.93], [0.313, 0.999, 18.01], [5.278, 3.496, 20.042], [0.183, 4.835, 19.612], [5.455, 1.787, 23.747], [1.953, 9.85, 23.673], [2.021, 6.066, 19.819], [0.284, 8.744, 18.108], [3.698, 9.883, 21.72], [9.488, 8.033, 14.57], [8.963, 8.96, 12.842], [7.406, 10.36, 15.872], [10.22, 4.843, 15.961], [8.042, 4.653, 15.961], [7.36, 9.292, 12.302], [0.274, 6.22, 18.012], [2.371, 9.336, 13.872], [3.935, 4.85, 16.399], [5.482, 7.695, 14.76], [4.167, 9.843, 13.648], [2.143, 5.899, 15.872], [3.502, 7.547, 14.222], [1.932, 2.15, 18.27], [7.192, 8.184, 14.44], [8.999, 6.062, 19.792], [5.38, 8.486, 16.295], [6.693, 4.143, 13.832], [10.355, 3.649, 18.009], [1.59, 2.438, 16.486], [9.707, 6.319, 13.595], [6.596, 0.121, 13.517], [9.583, 9.728, 15.414]]}, "structure_after_r2SCAN": {"cell_angstrom": [10.5, 10.5, 29.0], "elements": "Si O O O O Si O Si O O O O O O O O Si O O O O Si Si O Si Si Si Si O O O O O O O O O Si O O O Si Si O O O Si O Si Si Si Si O O Si O O O O O O O Si Si O O Si Si O Si O O O O O O O Hf O O O O O O Hf Hf Hf Hf Hf Hf Hf O O Hf Hf Hf Hf Hf Hf Hf Hf Hf Hf O O O O O Hf O O O Hf O O Hf O O O O O O O O O O O O O Hf O O Hf O O O O O Hf O O O O O Ti O Pr Pr O Ti O Ti Ti Ti O O O Ti O O O O O O O O O", "tags": "00000110011001011111111110001000100000011011111001110100100101001111111022111212111212111222212111111221221221112122111222122212221122221112211211111111111111111111111", "positions_angstrom": [[9.438, 1.567, 7.389], [3.667, 6.087, 7.548], [10.252, 8.343, 5.768], [7.912, 2.169, 7.542], [0.241, 3.894, 8.67], [0.61, 9.805, 10.864], [3.485, 4.273, 14.509], [0.986, 3.529, 7.297], [6.335, 0.138, 7.303], [9.053, 3.339, 10.221], [5.949, 7.808, 12.039], [3.45, 8.221, 9.072], [4.907, 9.695, 5.411], [0.778, 2.59, 11.15], [9.073, 8.654, 8.268], [1.788, 6.099, 12.847], [2.101, 6.807, 14.273], [5.921, 1.81, 9.22], [0.045, 5.364, 11.035], [4.857, 0.936, 11.517], [1.034, 8.057, 14.424], [6.425, 6.829, 10.833], [6.256, 4.016, 12.158], [9.104, 7.308, 15.936], [9.854, 4.746, 9.714], [6.342, 1.71, 7.658], [2.511, 9.424, 8.481], [1.383, 8.343, 5.972], [1.485, 9.707, 12.229], [2.467, 2.821, 7.419], [5.47, 8.047, 7.352], [5.261, 2.635, 6.842], [4.775, 1.968, 13.967], [9.355, 0.16, 6.608], [1.267, 4.969, 6.622], [10.402, 2.577, 6.533], [9.43, 6.233, 9.008], [3.481, 10.419, 5.823], [10.253, 1.352, 8.783], [1.721, 10.141, 9.686], [5.456, 6.628, 9.549], [2.72, 5.62, 6.302], [3.845, 3.189, 13.392], [7.179, 0.014, 10.828], [6.819, 2.638, 11.535], [6.774, 5.324, 11.338], [0.911, 2.618, 12.765], [7.583, 8.795, 6.023], [6.082, 9.27, 6.488], [6.239, 1.335, 10.725], [5.074, 0.63, 13.097], [9.212, 7.739, 9.57], [2.229, 6.995, 5.538], [9.974, 0.486, 11.0], [9.071, 9.065, 6.679], [2.196, 9.582, 5.253], [0.097, 1.588, 13.65], [1.453, 8.596, 7.578], [3.56, 4.339, 5.635], [7.811, 7.671, 10.442], [3.37, 10.364, 7.464], [10.405, 8.376, 10.456], [4.518, 7.212, 8.361], [3.714, 2.834, 6.322], [5.455, 3.796, 16.158], [0.327, 4.06, 13.325], [6.543, 4.653, 15.237], [0.289, 5.53, 12.598], [2.497, 2.476, 12.936], [10.057, 1.969, 10.279], [4.625, 3.941, 12.174], [3.457, 1.497, 5.392], [0.042, 10.087, 21.434], [3.546, 2.313, 21.642], [3.461, 8.938, 17.942], [8.764, 0.974, 19.378], [7.272, 9.111, 17.701], [7.045, 0.841, 23.023], [5.25, 6.256, 19.557], [7.041, 10.086, 21.436], [3.462, 3.928, 17.636], [7.028, 6.593, 17.845], [1.785, 3.662, 19.61], [5.293, 7.247, 23.454], [7.09, 5.201, 19.385], [3.544, 0.839, 23.021], [8.689, 2.455, 17.999], [7.033, 10.356, 19.31], [1.796, 7.713, 18.155], [1.793, 8.678, 21.918], [8.794, 3.431, 21.938], [8.792, 4.805, 23.407], [1.795, 1.991, 23.458], [8.862, 7.643, 18.01], [5.294, 8.677, 21.918], [0.22, 1.047, 15.559], [0.052, 10.306, 19.321], [5.256, 2.517, 18.101], [5.356, 7.774, 18.025], [3.567, 5.126, 19.358], [3.501, 10.43, 19.32], [7.043, 6.097, 23.033], [3.543, 6.098, 23.032], [5.408, 8.948, 19.693], [8.793, 7.246, 23.453], [5.292, 10.052, 23.385], [5.544, 6.024, 15.18], [1.791, 4.805, 23.407], [5.295, 3.429, 21.939], [3.467, 1.424, 17.812], [1.921, 10.47, 15.104], [1.772, 0.969, 19.557], [0.043, 6.097, 23.031], [3.756, 6.426, 17.508], [3.542, 4.837, 21.453], [0.044, 0.841, 23.021], [6.796, 1.214, 17.609], [8.804, 8.944, 19.756], [7.045, 3.651, 18.155], [0.042, 4.839, 21.452], [5.293, 4.806, 23.407], [7.044, 4.839, 21.452], [1.746, 8.928, 19.804], [0.044, 2.316, 21.643], [8.796, 10.05, 23.386], [1.792, 7.247, 23.452], [5.276, 0.996, 19.549], [3.544, 7.561, 21.636], [0.042, 7.56, 21.635], [8.794, 8.676, 21.918], [8.864, 3.721, 19.856], [8.87, 1.86, 16.037], [1.795, 3.43, 21.938], [8.794, 1.989, 23.46], [7.043, 7.56, 21.635], [7.046, 2.315, 21.644], [0.214, 1.138, 17.729], [5.102, 3.679, 19.768], [0.049, 5.009, 19.344], [5.296, 1.99, 23.46], [1.795, 10.052, 23.386], [1.898, 6.264, 19.548], [0.133, 8.901, 17.844], [3.539, 10.086, 21.433], [9.465, 8.143, 14.39], [9.004, 8.984, 12.655], [7.355, 10.48, 15.662], [10.195, 4.95, 15.745], [7.979, 4.729, 15.858], [7.348, 9.238, 12.232], [0.161, 6.36, 17.742], [2.386, 9.446, 13.8], [3.852, 4.981, 16.145], [5.456, 7.82, 14.492], [4.238, 9.86, 13.595], [2.035, 5.944, 15.631], [3.465, 7.643, 14.098], [1.784, 2.339, 18.0], [7.2, 8.349, 14.212], [8.861, 6.24, 19.517], [5.331, 8.599, 16.028], [6.713, 4.145, 13.702], [10.263, 3.764, 17.782], [1.438, 2.629, 16.202], [9.747, 6.344, 13.509], [6.628, 0.209, 13.374], [9.545, 9.831, 15.216]]}, "notes_on_the_results": {"known_limit": "Where our DFT code holds a lanthanide's 4f shell in the core, it uses pslibrary's PAW files with an added f projector. That projector was set by agreement with VASP, so a repeat in VASP isn't wholly independent. "}, "run_times": ["melt and quench of 2 cells with the learned potential PET-MAD, 64 runs (167 atoms): 2,218 to 6,392 s each on 4 vCPUs (AMD EPYC, Intel Xeon).", "r²SCAN relaxation in our DFT code, 128 runs (167 atoms): 130 to 1,013 s each on 16 vCPUs (AMD EPYC, Intel Xeon).", "HSE06 single point in our DFT code, 4 runs (167 atoms): 500 to 757 s each on 16 vCPUs (AMD EPYC)."]}